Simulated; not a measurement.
{"formula": "LaIr3Ge2", "space_group": "P6/mmm", "property": "electron–phonon coupling and superconductivity", "method": {"name": "An attempt at harmonic phonons and their coupling to the electrons by linear response in PBEsol, with spin–orbit coupling, and then at the isotropic Eliashberg equations, with an assumed μ* of 0.13, the conventional value (arXiv:cond-mat/9604124), which we take at the phonons' root mean square energy", "program": "dft"}, "notes": ["The second relaxation has no spin–orbit coupling.", "It's in PBEsol since we don't run r²SCAN's linear response with spin–orbit coupling."], "caution": "Some of these results are doubtful; see the notes after them.", "values": {"electron_phonon_coupling_lambda": null, "superconducting_temperature_K": null}, "structure": {"cell": {"a": 5.685, "c": 3.794}, "sites": [["La", "1a", 0, 0, 0], ["Ir", "3g", 0.5, 0, 0.5], ["Ge", "2c", "1/3", "2/3", 0]], "relaxed_in": "r²SCAN", "starting_structure": "a calculated one from the Materials Project"}, "ground_state": {"method": "r²SCAN", "program": "dft", "energy_above_hull_meV_per_atom": 9, "magnetic_order": "none"}, "notes_on_the_results": {"notes": ["Those differ slightly, which adds to the error of any difference between the runs, and can by itself fail a check.", "No value is given. Its phonons are real at the calculated wavevectors but come out imaginary between them, as they do in a crystal that is nearly unstable, or on a mesh that is too coarse. There were 3 runs, in which the phonons' mesh, the k-points and the Fermi surface's mesh stood for supercells of the following widths. At 11, 34 and 90 Å, some phonons came out imaginary between the calculated wavevectors, and λ was 0.48. At 15, 30 and 91 Å, some phonons came out imaginary between the calculated wavevectors. At 17, 34 and 101 Å, some phonons came out imaginary between the calculated wavevectors, and λ was 0.45. No larger mesh was tried, by our limits on a calculation's memory and time.", "The run's numbers follow all the same. They may be far off.", "The DFT code relaxed the crystal again in PBEsol, where its volume is 1.7% smaller. Linear response gave its harmonic phonons and their coupling to the electrons, with spin–orbit coupling, on a mesh that stands for a supercell 17 Å wide. The electrons' smearing of 0.4 eV, with which the phonons were calculated, can hide a weak charge-density wave. For the sums over the Fermi surface, the phonons and their coupling were interpolated onto a much denser mesh.", "Coupling: λ = 0.45, with 0.31 states per eV per atom at PBEsol's Fermi level. The phonons that couple have a logarithmic mean of 9.2 meV and a root mean square of 12.9 meV, so λ⟨ω²⟩ = 76 meV². That product goes inversely as the mass of the atoms that move, so it weighs light atoms most, and compares the strength of scattering only between crystals of like masses. The highest phonon is 36.7 meV.", "Phonons under 8.9 meV give half of λ. By wavevector, the 33% of the zone that couples most strongly gives half. The three lowest of the 18 branches give 48%. By the atoms that move, La gives 0.07, Ir gives 0.28 and Ge gives 0.10.", "Transition: the isotropic Eliashberg equations give 0.39 K with an assumed repulsion of μ* = 0.13 at the phonons' root mean square energy, 0.74 K with 0.10 and 0.17 K with 0.16. McMillan's formula gives 0.46 K, and Allen and Dynes's 0.47 K.", "The anisotropic equations, which let the gap vary over the Fermi surface as it can in a clean crystal, and follow the density of states away from the Fermi level, give 0.82 K. At a quarter of that temperature, the middle 90% of the states at the Fermi level have gaps of 0.026 to 0.176 meV, a spread of 159% of their mean. With a transition under 1 K, that spread is unsure, and isn't among the values.", "The coupling makes the electrons 1 + λ = 1.45 times as heavy, and with that their heat capacity over the temperature is γ = 6.28 mJ/(mol K²) per formula unit. The bands alone give a plasma energy of E = 4.2 eV and a Fermi speed of v = 0.62 × 10⁶ m/s, in the mean over directions. Without defects, the London penetration depth is then ħc√(1 + λ)/E = 57 nm. Mitrović's fit gives a superconducting gap of Δ = 0.0586 meV for the isotropic transition, and so a coherence length of ħv/(πΔ(1 + λ)) = 1520 nm.", "With an eighth of the points on the mesh for the Fermi surface, λ comes out within 1%, and the transition within 0.1 K. The full mesh's density of states is within 3% of the converged one. These numbers are from the run at 17, 34 and 101 Å. At q = (0.5, 0, 0.5) in the reciprocal axes of the cell that is given, where a distortion would double the primitive cell, the phonons are merely interpolated, so an instability there could be missed. The usual correction of the interpolated phonons, from a finer mesh of k-points, couldn't be had, so they are interpolated plainly, which can put λ a fifth or more off."], "on_the_method": {"known_error": "In our tests on 11 heavy superconductors it gave 0.4 to 3.4 times the measured transition temperatures, and typically 0.8 times. Those runs had passed the checks that this one failed."}}, "run_times": {"this_property": ["PBEsol single point, 2 runs (6 atoms): 6 s (96 k-points) and 11 s (1,053 k-points) on 4 vCPUs (AMD EPYC).", "PBEsol relaxation (6 atoms, 490 k-points, 5 steps): 11 s on 4 vCPUs (AMD EPYC).", "PBEsol+SOC DFPT electron–phonon coupling with its ground state, Boltzmann resistivity and Eliashberg equations (6 atoms, 324 k-points, 12-point q-mesh, 6,144-point fine k- and q-mesh): 1.8 h on 60 vCPUs (Intel Xeon).", "PBEsol+SOC DFPT electron–phonon coupling with its ground state, Boltzmann resistivity and Eliashberg equations, stopped early after an imaginary phonon (6 atoms, 288 k-points, 36-point q-mesh): 5.6 h on 60 vCPUs (Intel Xeon).", "PBEsol+SOC DFPT electron–phonon coupling with its ground state, Boltzmann resistivity and Eliashberg equations (6 atoms, 360 k-points, 45-point q-mesh, 9,720-point fine k- and q-mesh): 19 min on 60 vCPUs (Intel Xeon).", "Together these used 461 vCPU-hours."]}}